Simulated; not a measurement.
{"film": "amorphous In–Ga–Zn oxide (In:Ga:Zn = 2:1:2)", "defect": "one added H", "series": "Added H atoms in amorphous In–Ga–Zn oxide (In:Ga:Zn = 2:1:2), from site to site", "method": "Plane-wave PAW DFT in our DFT code, at the one k-point (¼, ¼, ¼) and at the film's own fixed lattice. r²SCAN found the structures, with the middle of a smooth cutoff at 330 eV in the searches and then at 540 eV. HSE06, DD-PBE0 and HISS are single points at those structures, at 510 eV. DD-PBE0 has 1/ε∞ = 0.265 of exact exchange, by the film's calculated ε∞, and HISS is a double range-separated hybrid. An even number of electrons was relaxed without spin, and then tested for a lower magnetic state in r²SCAN, but in the hybrids only at saddles with a narrow gap. \"HSE06, relaxed\" is no single point, but has each structure converged again in HSE06. At each charge DFT relaxed starting structures about the site, and for a full shell that stayed there a learned potential proposed more. The lowest form at the site was taken, which needn't be the lowest in the cell. Where hops were searched, it then settled, step by step, into any lower minimum that it reaches with its electrons kept, either over less than 0.2 eV or, if that minimum is no hop away, by a way no higher than its lowest hop. Values are for the settled form unless they say otherwise. H was searched throughout one sphere, of radius 3.5 Å about an O, so its forms lie at different places. At +1 it's a hydroxyl. At −1 it was searched as H⁻ on metal, and separately as a hydroxyl beside two electrons that metals trap within 4.2 Å of the H, and a level takes the lower of those in each method unless it says otherwise. That second search mostly began by drawing two metals together as the O between them made way. It had no learned potential, hops or settling, so how fast its form arises is unknown, and charge 0 wasn't started from it. A formation energy has the Fermi level at the conduction edge, counts O from ½O₂ and H from ½H₂ at rest, and has Kumagai and Oba's correction for a charge's images. A level (q/q′) is the Fermi level at which those charges tie. Levels are counted from the same method's conduction edge in the perfect cell, with its atoms at rest, so a negative one is in the gap and a positive one in the band. That edge is at Γ, from a 2×2×2 mesh. Electrons that spread over more than a quarter of the atoms are the band's, and give no value. Atoms' shares and charges, lengths and harmonic wavenumbers are r²SCAN's. A free energy adds the ideal gas and three modes for each atom that comes or goes, and no other change in the film's vibrations or edges. To see whether the glass itself had relaxed, each full shell's form was undone, with any missing O put back in the best of up to 25 holes. A form one hop away wasn't, and may include such a gain. It's the end of one of the lowest few hops, and others may end lower. In, Ga and Zn count as bonded to O within 2.65, 2.35 and 2.5 Å, and to H within 2.45, 2.2 and 2.25. A bond to O is broken or made if it passes that by 0.15 Å on both sides. Coordinates are in Å from the O, the vacant site, the H or the middle of two H.", "film's_making": "The film is modelled by 7 cubic, periodic and stoichiometric cells of 161 atoms, with no surface and no hydrogen of their own. A learned potential cooled each from a melt, at 10 K/ps from 1,900 to 700 K, at no pressure. 1 more of this film's cells was dropped for beginning to crystallise. r²SCAN relaxed the cells to zero pressure, though a cube keeps a shear stress of about 1 GPa, and aged them: it put a vacancy (neutral, and +2) or a proton at each O, or a hydride beside each metal atom, relaxed, undid that and relaxed again, and kept any form that was over 0.04 eV lower with no O–O or metal–metal bond. A wider search can still find lower ones. A sputtered or ALD film isn't made so, and its structure may differ.", "known_errors": "At 34 sites r²SCAN's search was repeated with twice the effort and another seed. Of their 60 forms, 49 kept their energy within 0.05 eV. Seven came out lower, by up to 0.4 eV (about 30% of r²SCAN's gap), and four higher, by up to 0.75. Forms in five compositions were relaxed again in cells eight times as large, in r²SCAN at the lower cutoff and with no new search. Some bare vacancies then gave their electrons to the band, and fell by 0.4 to 1.5 eV (30% of r²SCAN's gap or more), so the small cell can hold forms that a film wouldn't. They were all three neutral ones whose filled level lay within 0.3 eV of the conduction edge, three of 13 from there to 0.7, and seven of nine at +1 within 0.6, but none of 13 deeper forms. With electrons kept at the defect, 39 levels moved by 0.05 eV (root mean square; 4% of that gap), and 81 formation energies by 0.06, but 20 others, in which more than five atoms move over 0.5 Å, by 0.18 (15%). At the same structures, 16 r²SCAN levels differed in VASP by 0.04 eV, and 40 formation energies by 0.07 (root mean squares; 3 and 5% of the gap). From each method's conduction edge, 29 levels lay on average 0.57 eV higher in r²SCAN than in the RPA with G₀W₀'s edge, and 0.40 higher in HSE06 (19 and 14% of G₀W₀'s gap). DD-PBE0's and HISS's differed from the RPA's by 2 and 5% of it (root mean squares), though their gaps are 17% wider. Those tests were made before the hydroxyl was searched at −1. With about twice the starts its energy stayed within 0.05 eV at 17 of 24 sites, fell at six, by up to 0.3 eV (about 25% of r²SCAN's gap), and rose at one, by 0.4. A site then also starts from the whole cell's other minima, which lowered about one in eight, by a median of 0.3 eV and up to 1.2. Others may be missed by as much. In cells eight times as large, 20 forms with two electrons trapped beside one H were relaxed again too. Five of the nine whose filled level lay over r²SCAN's conduction edge or within 0.3 eV of it gave them to the band, but none of 11 deeper ones. With their electrons kept, their levels moved by 0.05 eV (root mean square; 3% of r²SCAN's gap). With the hydroxyl, 13 r²SCAN levels differed in VASP by 0.02 eV (2% of the gap), and 11 lay on average 0.57 eV over the RPA's, HSE06's 0.36 over, DD-PBE0's 0.04 under and HISS's 0.06 over (19, 12, 1 and 2% of G₀W₀'s gap). The correction for images puts its whole charge at the H, which by a model of two point charges lowers its level by about 0.02 eV.", "lab_check": "We found no measured thermodynamic level or formation energy of this defect in an amorphous film, so those and their trends with composition are unchecked. r²SCAN and HSE06 make H a shallow donor in crystalline ZnO, In₂O₃ and β-Ga₂O₃, as H or muonium is observed to be, while DD-PBE0 and HISS put its (+1/−1) level 0.3 eV under β-Ga₂O₃'s conduction edge. In dense amorphous InGaZnO₄ each method makes the lowest H⁺ stabler than the lowest H⁻ up to the conduction edge, in all eight cells, and in HSE06 no neutral atom was stable at any of 58 sites, as measured carriers and muons imply. A hydroxyl beside two trapped electrons, which was searched after that check, is stabler than the cell's lowest H⁺ at the edge in one of them in DD-PBE0 and HISS, and in none in r²SCAN or HSE06. With no bar set, H⁻'s filled level there (at the 50 or so sites where it stood out from the valence band) was on average 27% shallower in HSE06 than a measured state that grows with H but may be OH's, and 3 to 6% deeper in HISS and DD-PBE0. Five of hydrogen's harmonic wavenumbers in crystalline ZnO and In₂O₃ were 5.3% from measured ones in r²SCAN (root mean square, with the stretches' anharmonicity taken out), which just misses our bar of 5%. HSE06's gap of amorphous InGaZnO₄ is 21% under measured ones, and DD-PBE0's and HISS's are 8 to 9% over.", "cell": {"atoms": "In28 Ga14 Zn28 O91", "side_Å": 12.74, "film's_density_g/cm³": 6.03}, "site": "cell 1, site 81, an O that was chosen at random, apart from its cell's others", "cell's_gap_eV": {"r²SCAN": 1.28, "HSE06": 2.4, "DD-PBE0": 3.24, "HISS": 3.3, "HSE06, relaxed": 2.45}, "calculated_static_permittivity_in_the_correction": 13.2, "charges": [{"charge": "+1", "starting_structures": "57, of which 9 went to another place or bonding", "hydrogen_is": "a hydroxyl", "hydrogen": [{"nearest_O_Å": 0.982, "next_O_Å": 1.82, "between_those_O_Å": 2.73, "nearest_O's_metals": "Zn at 2.11 Å (4 O), In at 2.28 Å (5 O), In at 2.48 Å (5 O)", "Bader_charge_e": 0.59}], "from_the_chosen_site_Å": 3.17, "film's_change": {"furthest_move": "O by 0.68 Å", "move_over_0.5_Å": "1 O", "bonds_broken": "1 In–O", "bonds_made": "1 In–O"}, "atoms_within_3.5_Å_xyz": "H 0.00 0.00 0.00; O -0.14 0.27 0.93; O 0.94 0.03 -1.56; In 0.42 2.44 0.52; Zn -2.06 0.89 1.55; In 0.74 -1.79 2.00; Ga 2.62 0.60 -1.09; In 0.83 -1.98 -2.20; O -1.41 -1.95 -1.94; Zn 0.14 1.35 -2.80; O -1.04 -2.63 1.35; O -0.35 2.79 -1.52; O 2.36 2.18 -0.12; O -1.62 2.64 0.90; In -2.76 -0.27 -1.99; O 2.11 -2.62 0.72", "H's_wavenumbers_cm⁻¹": [3410, 1017, 804], "formation_energy_eV": {"r²SCAN": -1.1, "HSE06": -1.0, "DD-PBE0": -0.66, "HISS": -0.77, "HSE06, relaxed": -0.97}, "of_which_the_images'_correction_in_r²SCAN_eV": 0.09, "to_add_for_a_free_energy_eV": {"for its H, against 0.05 bar of H₂": {"100 °C": 0.44, "250 °C": 0.57}}}, {"charge": "0", "searched_without": "any start from the hydroxyl beside trapped electrons, which with one electron may be a form too, and the lowest", "starting_structures": "2, of which 1 gave electrons to the conduction band", "hydrogen_is": "H on metal", "hydrogen": [{"nearest_O_Å": 2.347, "its_metals": "Zn at 1.69 Å (4 O), In at 2.04 Å (4 O)", "Bader_charge_e": -0.25}], "from_the_chosen_site_Å": 3.44, "film's_change": {"furthest_move": "O by 0.63 Å", "move_over_0.5_Å": "2 O", "bonds_broken": "2 In–O", "bonds_made": "1 In–O"}, "formation_energy_eV": {"r²SCAN": 1.86, "HSE06": 2.27, "DD-PBE0": 2.3, "HISS": 2.5}}, {"charge": "−1", "searched_as": "H⁻ on metal", "starting_structures": "45, of which 13 went to another place or bonding and 10 gave electrons to the conduction band", "hydrogen_is": "H on metal", "hydrogen": [{"nearest_O_Å": 2.542, "its_metals": "Zn at 1.83 Å (4 O), In at 1.88 Å (5 O)", "Bader_charge_e": -0.43}], "from_the_chosen_site_Å": 3.52, "film's_change": {"furthest_move": "Zn by 1.02 Å", "move_over_0.5_Å": "1 Zn", "bonds_broken": "1 Zn–O", "bonds_made": "1 Zn–O"}, "atoms_within_3.5_Å_xyz": "H 0.00 0.00 0.00; Zn -0.27 0.94 1.55; In -0.84 -0.05 -1.68; Zn -1.15 -1.76 1.25; O 1.80 0.61 1.69; O -1.61 1.82 -0.99; O 0.40 -1.88 -1.90; O -2.30 -1.45 -0.52; O -1.95 -0.09 1.96; O 0.66 -2.48 1.34; O 0.12 2.77 0.94; O 2.72 0.18 -1.53; In 2.18 2.42 0.59; Zn 0.64 -3.28 -0.43; Ga -0.45 3.24 -0.97", "H's_wavenumbers_cm⁻¹": [1378, 888, 575], "highest_filled_Kohn–Sham_level_with_over_8%_on_H,_where_near_or_over_the_valence_edge_eV": {"r²SCAN": -0.6, "HSE06": -1.5, "DD-PBE0": -2.3, "HISS": -2.24, "HSE06, relaxed": -1.54}, "formation_energy_eV": {"r²SCAN": 1.17, "HSE06": 1.09, "DD-PBE0": 0.73, "HISS": 0.77, "HSE06, relaxed": 1.06}, "of_which_the_images'_correction_in_r²SCAN_eV": 0.11, "to_add_for_a_free_energy_eV": {"for its H, against 0.05 bar of H₂": {"100 °C": 0.29, "250 °C": 0.41}}}, {"charge": "−1", "searched_as": "a hydroxyl beside two trapped electrons", "starting_structures": "99, of which 56 gave electrons to the conduction band, 24 went to another place or bonding and 2 trapped their charge elsewhere in the film", "hydrogen_is": "a hydroxyl", "hydrogen": [{"nearest_O_Å": 1.008, "next_O_Å": 1.57, "between_those_O_Å": 2.56, "nearest_O's_metals": "Ga at 1.90 Å (4 O), Zn at 2.06 Å (4 O), Zn at 2.24 Å (5 O)", "Bader_charge_e": 0.62}], "trapped_electrons": {"of_the_highest_filled_level": "Ga with 3 O has 19% (and gains 0.63 e), In with 5 O has 16% (and gains 0.53 e)", "closest_of_those_metals": "Ga–In at 2.59 Å, against 3.66 in the perfect film"}, "from_the_chosen_site_Å": 3.1, "film's_change": {"furthest_move": "Ga by 1.03 Å", "move_over_0.5_Å": "1 Ga and 3 O", "bonds_broken": "1 Ga–O", "bonds_made": "1 In–O and 1 Zn–O"}, "atoms_within_3.5_Å_xyz": "H 0.00 0.00 0.00; O 0.59 0.06 0.81; O -1.20 -0.08 -1.01; Zn -0.79 -1.01 1.89; Ga -0.19 0.78 -2.32; Ga 2.36 -0.53 0.41; Zn -0.22 1.89 1.82; Zn -2.63 0.89 -0.05; O 0.69 2.24 -1.49; O -1.47 2.51 0.18; O 2.04 -2.01 -0.60; O -2.27 -1.70 0.92; In -2.09 -2.02 -1.18; O -1.16 0.55 2.98; O 1.17 -0.38 -3.03; O 3.36 0.78 -0.39", "H's_wavenumbers_cm⁻¹": [2861, 1221, 1002], "trapped_electrons'_Kohn–Sham_level_eV": {"r²SCAN": -0.5, "HSE06": -1.15, "DD-PBE0": -1.93, "HISS": -1.75, "HSE06, relaxed": -1.21}, "formation_energy_eV": {"r²SCAN": 0.99, "HSE06": 0.77, "DD-PBE0": 0.41, "HISS": 0.48, "HSE06, relaxed": 0.74}, "of_which_the_images'_correction_in_r²SCAN_eV": 0.09, "to_add_for_a_free_energy_eV": {"for its H, against 0.05 bar of H₂": {"100 °C": 0.43}}, "relaxed_at_+1,_in_r²SCAN_at_the_lower_cutoff": {"over_the_form_given_at_+1_eV": 1.04, "film's_furthest_atom_from_its_first_place_Å": 0.9}}], "level_(+1/−1)_from_the_conduction_edge_eV": {"r²SCAN": 1.05, "HSE06": 0.88, "DD-PBE0": 0.53, "HISS": 0.63, "HSE06, relaxed": 0.85}, "that_level_with_each_form_at_−1_eV": {"searched as H⁻ on metal": {"r²SCAN": 1.14, "HSE06": 1.05, "DD-PBE0": 0.69, "HISS": 0.77, "HSE06, relaxed": 1.02}, "searched as a hydroxyl beside two trapped electrons": {"r²SCAN": 1.05, "HSE06": 0.88, "DD-PBE0": 0.53, "HISS": 0.63, "HSE06, relaxed": 0.85}}, "stable_charge_at_the_conduction_edge,_before_any_hop": {"r²SCAN": "+1", "HSE06": "+1", "DD-PBE0": "+1", "HISS": "+1", "HSE06, relaxed": "+1"}, "those_methods_agree_on_it": true, "notes": ["At charge 0, in relaxed HSE06, the electrons lie in the conduction band, so there is no value.", "At charge 0, the program warns of gap_may_close in relaxed HSE06.", "At charge 0, relaxing in HSE06 led to another structure, with a move of 1.8 Å, so that has no value.", "In the first form at −1, it settled outside the places or the bonding that were searched, and the values are for where it went."], "note_on_the_runs": "A run of rough relaxations has up to four, with the time of all and the steps of the longest.", "run_times": ["rough r²SCAN relaxations of a search, in our DFT code, 32 runs (161 to 162 atoms): 45 to 535 s each on 8 vCPUs (AMD EPYC).", "relaxations with a learned potential, and not DFT, 2 runs (162 atoms): 8 s each on one shared H100.", "r²SCAN relaxation and single point, in our DFT code, 5 runs (161 to 162 atoms): 146 to 378 s each on 8 vCPUs (AMD EPYC).", "single points in HSE06, DD-PBE0, HISS, with the search for lower states, in our DFT code, 4 runs (161 to 162 atoms): 36 to 134 s each on one H200.", "HSE06 relaxation and single point, in our DFT code, 4 runs (161 to 162 atoms): 25 to 61 s each on one H200.", "r²SCAN force constants by finite differences, in our DFT code, 3 runs (162 atoms): 203 to 960 s each on 8 vCPUs (AMD EPYC, Intel Xeon).", "the molecule H₂ in each method, in our DFT code (2 atoms): 104 s on one H200.", "rough r²SCAN relaxations of a search, in our DFT code, 27 runs (161 to 162 atoms): 115 to 2,240 s each on 4 vCPUs (AMD EPYC, Intel Xeon).", "single points in HSE06, DD-PBE0, HISS, with the search for lower states, in our DFT code (162 atoms): 59 s on one H100.", "HSE06 relaxation and single point, in our DFT code (162 atoms): 25 s on one H100.", "rough r²SCAN relaxations of a search, in our DFT code (161 atoms): 8 s on one H200.", "r²SCAN relaxation and single point, in our DFT code (161 atoms): 17 s on one H200.", "single points in r²SCAN, HSE06, DD-PBE0, HISS, with the search for lower states, in our DFT code (161 atoms): 134 s on one H200.", "single points in HSE06, with the search for lower states, in our DFT code (161 atoms): 34 s on one H200."]}